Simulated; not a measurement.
{"formula": "Sr2CdWO6", "space_group": "P2_1/c", "property": "Seebeck coefficient against doping and temperature", "of": {"carriers": "holes"}, "method": {"name": "Boltzmann equation at a constant relaxation time, on HSE06's bands with spin–orbit coupling, as our own script fitted them to its levels and r²SCAN's", "program": "The DFT code and BoltzTraP2 26.3.1", "known_error": "In our only tests with gaps over 1 eV in r²SCAN, on three oxides and TiCoSb, whose gaps reach 2.2 eV, it fell short of all 14 measured coefficients, typically by a third. Our checks add no k-points between the lines that a note describes, so a value can occasionally be off by several times what they show, above all where many bands cross near an edge, as in a supercell."}, "notes": ["Each mass is that of one parabolic band with as many holes and the same conductivity or Seebeck coefficient.", "The values without an axis are for grains of all orientations side by side. In so low a symmetry the axes are the conductivity's principal ones, which are found anew at each doping and temperature.", "While one sign of carrier conducts, the coefficient depends on how the relaxation time changes with energy, and not on its length. The second set of values has scattering in proportion to the density of states, which in doped crystals missed measurements by more, nearly always falling short, and sometimes had the wrong sign.", "Doping only moves the Fermi level in the static crystal's bands, which is crude at 10²¹ per cm³. Phonon drag and polarons are left out, and whether the crystal can be so doped or so heated isn't calculated.", "The remaining notes are on the crystal's structure and ground state.", "In a wide-gap oxide of Ti, V, Nb, Ta, Mo or W, the gap in r²SCAN is typically 0 to 15% below the measured edge of absorption, by our tests.", "With spin–orbit coupling a gap in r²SCAN is usually too narrow, so it needn't be nearer the real one than the gap without."], "caution": "Some of these results are doubtful; see the notes after them.", "structure": {"cell": {"a": 5.734, "b": 5.853, "c": 9.958, "beta": 125.19}, "sites": [["Sr", "4e", 0.2394, 0.0436, 0.7486], ["Cd", "2a", 0, 0, 0], ["W", "2d", 0.5, 0, 0.5], ["O", "4e", 0.1907, 0.187, 0.4609], ["O", "4e", 0.2702, 0.7314, 0.4531], ["O", "4e", 0.3536, 0.0266, 0.2718]], "relaxed_in": "r²SCAN", "starting_structure": "a calculated one from the Materials Project"}, "values": {"net_doping_per_cm3": [1e+18, 1e+19, 1e+20, 1e+21], "seebeck_coefficient_microvolt_per_K": {"300 K": [647, 453, 287, 158], "600 K": [799, 601, 404, 216], "900 K": [843, 645, 447, 251]}, "seebeck_coefficient_with_scattering_by_density_of_states_microvolt_per_K": {"300 K": [469, 274, 99, -10], "600 K": [644, 446, 251, 81], "900 K": [728, 530, 333, 146]}, "seebeck_coefficient_by_axis_microvolt_per_K": {"best conducting": {"300 K": [648, 454, 287, 164], "600 K": [803, 604, 407, 214], "900 K": [842, 644, 446, 248]}, "second": {"300 K": [646, 456, 308, 154], "600 K": [797, 598, 402, 213], "900 K": [841, 642, 444, 248]}, "third": {"300 K": [647, 449, 262, 153], "600 K": [797, 599, 403, 222], "900 K": [848, 650, 452, 257]}}, "conductivity_over_relaxation_time_1e18_per_ohm_m_s": {"300 K": [0.015, 0.15, 1.3, 9.7], "600 K": [0.0075, 0.075, 0.73, 6.5], "900 K": [0.0052, 0.052, 0.51, 4.8]}, "conductivity_over_relaxation_time_by_axis_1e18_per_ohm_m_s": {"best conducting": {"300 K": [0.017, 0.16, 1.5, 11], "600 K": [0.0083, 0.083, 0.82, 7.4], "900 K": [0.0057, 0.057, 0.57, 5.3]}, "second": {"300 K": [0.015, 0.15, 1.4, 11], "600 K": [0.0081, 0.081, 0.79, 7.0], "900 K": [0.0055, 0.055, 0.55, 5.1]}, "third": {"300 K": [0.014, 0.13, 1.2, 7.0], "600 K": [0.0061, 0.061, 0.59, 5.2], "900 K": [0.0043, 0.043, 0.42, 4.0]}}, "fermi_level_below_the_valence_band_top_eV": {"300 K": [-0.1, -0.04, 0.02, 0.09], "600 K": [-0.33, -0.21, -0.09, 0.04], "900 K": [-0.57, -0.39, -0.21, -0.03]}, "conductivity_mass_in_electron_masses": {"300 K": [1.9, 1.9, 2.1, 2.9], "600 K": [3.8, 3.8, 3.8, 4.3], "900 K": [5.4, 5.4, 5.5, 5.9]}, "seebeck_mass_in_electron_masses": {"300 K": [3.3, 3.4, 4.3, 6.6], "600 K": [5.3, 5.3, 5.4, 5.5], "900 K": [5.0, 5.0, 5.0, 4.9]}, "highest_power_factor_over_relaxation_time_1e10_W_per_m_K2_s": {"300 K": 24, "600 K": 30, "900 K": 30}, "doping_at_that_power_factor_per_cm3": {"300 K": 1e+21, "600 K": 1e+21, "900 K": 1e+21}, "seebeck_coefficient_at_that_power_factor_microvolt_per_K": {"300 K": 158, "600 K": 216, "900 K": 251}, "gap_of_these_bands_eV": 4.56}, "ground_state": {"method": "r²SCAN", "program": "dft", "energy_above_hull_meV_per_atom": 0, "magnetic_order": "none"}, "notes_on_the_results": {"notes": ["The bands are r²SCAN's, corrected by a fit to HSE06's own levels at 38 k-points. Near the edges the fit misses a point that is left out of it by about 3 meV, on average.", "The bands have a gap of 4.56 eV, against a gap of 3.53 eV in r²SCAN with spin–orbit coupling.", "Within 0.3 eV of their top, the valence bands have maxima at the zone-boundary point k = (0.5, 0, −1) (one valley), at the zone-boundary point k = (0, 0.5, 0.5) (one valley, 0.07 eV lower), at the zone-boundary point k = (0.5, 0, −1) (one valley, 0.08 eV lower), at the zone-boundary point k = (0, 0.5, 0.5) (one valley, 0.09 eV lower) and further off at other points. Here k is in the reciprocal axes of the conventional cell. Valleys with a barrier of under 15 meV between them count as one. Where two bands cross, the interpolation can make the crossing look like a valley.", "The sums count the calculated bands' states within 1.2 eV of the band edges, with BoltzTraP2's limit on the Fermi function's argument (fd._FD_XMAX) set to 60. For the second set, our script finds the mean squared velocity at each energy in bins of 0.005 meV, on up to eight randomly shifted k-meshes.", "BoltzTraP2 interpolated the bands from 648 k-points that symmetry leaves distinct, and misses further points near the edges by about 1 meV. The crystal's lattice planes lie up to 8.1 Å apart, so each k-point near a band edge was put on a line of 12 across the zone, at right angles to those planes. As a check, the sums were repeated with lines of half as many, and with a Fourier series that is smoother from one line to the next, each time with other random shifts. That changes the given tables of Seebeck coefficients and conductivities by 3% or less, with a coefficient's size taken as at least 86 μV/K and at most 500.", "The highest power factor is sought among the dopings of 10¹⁷ to 10²¹ per cm³ that give the coefficient the carriers' own sign, and leave the Fermi level within 0.5 eV of the gap. At 300, 600 and 900 K it is still rising at one of those limits."]}, "run_times": {"this_property": ["r²SCAN+SOC single point with band energies, 7 runs (20 atoms, 36 k-points): from 16 s (bands at 4 k-points) to 62 s (bands at 82 k-points) on 16 vCPUs (AMD EPYC), summing to 4.2 min.", "Gaussian-process model of a hybrid's correction to the bands, 3 runs: 2 to 3 s each on 4 vCPUs (AMD EPYC), summing to 8 s.", "HSE06+SOC single point with band energies, 4 runs (20 atoms, 18 k-points, light settings): from 70 s (bands at 6 k-points) to 95 s (bands at 9 k-points) on 32 vCPUs (AMD EPYC), summing to 5.3 min.", "r²SCAN+SOC single point with band energies, 5 runs (20 atoms, 36 k-points): from 53 s (bands at 81 k-points) to 2.2 min (bands at 82 k-points) on 16 vCPUs (Intel Xeon), summing to 8.6 min.", "BoltzTraP2, band interpolation and Boltzmann transport, 3 runs (20 atoms, 20 bands): from 36 s to 39 s (both of those: 648 irreducible k-points) on 4 vCPUs (AMD EPYC), summing to 1.9 min.", "BoltzTraP2, band interpolation and search for valleys (20 atoms, 20 bands, 248 irreducible k-points): 4 s on 4 vCPUs (AMD EPYC).", "Together these used 6.4 vCPU-hours."]}}